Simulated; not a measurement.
{"material": "A free film of rutile (P4₂/mnm) GeO2 with (001) faces, 7 layers of cations thick, at its crystal's own lattice, bare", "series": ["A free film of a compound in the phase rutile (P4₂/mnm) with (001) faces, 7 layers of cations thick, at its crystal's own lattice, bare. What changes is the compound.", "A free film of rutile (P4₂/mnm) GeO2 with (001) faces, at its crystal's own lattice, bare. What changes is the thickness."], "method": "Plane-wave PAW DFT in VASP 6.6.1, with static nuclei and a 600 eV cutoff, on a neutral periodic film of Ge7O14 with 14 Å of vacuum and a dipole correction. It was cut from the crystal's r²SCAN+rVV10 structure (indexed on a cell of 4.404, 4.404 and 2.875 Å at 90.0°, 90.0° and 90.0°), with a face of 4.404 × 4.404 Å at 90.0°. Energies are on a 2×4 k-mesh that is shifted off Γ. Levels are on a 4×4 one with Γ, which can miss a band's edge, and so are HSE06's energies, as differences from r²SCAN+rVV10's. One-shot HSE06 is HSE06's energy and levels on r²SCAN+rVV10's orbitals, without self-consistency. There is no vibrational energy, substrate or electrode. The learned potential PET-MAD, with an electrostatic term of ours, relaxed 155 arrangements of a face on 1 cut between the layers of cations, with the inside held, and then 10 whole films. With its steps, r²SCAN+rVV10 relaxed 1 structure. No larger cell was searched, and no other phase unless the film fell into it. Every atom was free, with no symmetry. The other functionals' values are single points on that structure and on its crystal's. By our own marks, a film keeps its phase if at most a twentieth of its middle layers' bonds break, as few are new, and as vectors they lie within 0.35 Å of the crystal's on average. A bond that moves by over 1.2 Å counts as broken.", "known_errors": ["r²SCAN+rVV10's bare surface energies, as means over Wulff shapes, against 17 measured on oxides, nearly all by calorimetry on powders: 28% off on average (our mark is 25%), and 7 are too large in size; the changes between them are 79% off (mark 50%), and 37 of 49 go the right way. This missed our marks. The measurements disagree too: monoclinic ZrO2 has 3.45 J/m² by its heat of solution (Radha et al., 2009), and 1.93 by that of adsorbing water (Drazin and Castro, 2015).", "r²SCAN+rVV10's shifts of the outer atoms, against 18 from diffraction on TiO2, Al2O3, MgO and ZnO: 64% off on average (our mark is 40%), and 12 are too large in size; 16 of 18 have the right sign. This missed our marks.", "The crystals' ionisation energies in HSE06, one-shot or self-consistent, against 9 from photoemission on oxides and GaN: 7% off on average (our mark is 10%), and 3 are too large in size; the changes between them are 71% off (mark 50%), and 24 of 27 go the right way. This missed our marks.", "A search with twice the effort, from another seed, found a lower form, by over 0.02 J/m², in 0 of 40 bare films that keep their phase. The largest gain was 0.00 J/m², or 0% of their mean surface energy.", "The records give the forms so found, but a film with no such start may have missed as much.", "In PBEsol, Quantum ESPRESSO's energies for each area differ from VASP's by 1.1% on average, in 82 of our bare films.", "On average over the 15 of our bare GeO2 films that had both, one-shot HSE06 differs from self-consistent HSE06 by 0.5% in the energy for each area, +0.01 eV (+0.1%) in the ionisation energy and -0.02 eV (-0.6%) in the gap."], "thickness_at_the_crystal's_density_nm": 1.01, "r²SCAN+rVV10_phase": "Of the 30 bonds that its middle has as cut, it has broken 0, and it has made 0 new. As vectors they lie 0.09 Å from the crystal's. The coordination there is 6.0. So it keeps its phase.", "energies": {"about": "The film's energy over that of its crystal, for the area of its two faces, so it's their mean.", "surface_energy_J_per_m2": {"r²SCAN+rVV10": 2.605, "r²SCAN": 2.347, "PBEsol": 2.199, "LDA": 2.546, "one-shot HSE06": 2.229, "HSE06": 2.221, "spread_as_percent_of_the_main_value": 16}, "the_compound's_usual_phase": "rutile (P4₂/mnm)", "the_film's_energy_over_that_phase's_crystal_meV_per_cation": {"r²SCAN+rVV10": 901.1, "r²SCAN": 812.0, "PBEsol": 760.7, "LDA": 880.8, "one-shot HSE06": 770.9, "HSE06": 768.2}}, "r²SCAN+rVV10_stress": {"about": "The film's stress beyond its crystal's, as the mean of its two faces. It's positive where a face would shrink, and x is along the cell's first axis.", "surface_stress_N_per_m": {"xx": 4.8, "yy": 4.81, "xy": 6.79}}, "levels_eV": {"the_top's_vacuum_over_the_bottom's": {"r²SCAN+rVV10": 0.0, "r²SCAN": 0.0, "PBEsol": 0.0, "LDA": 0.0, "HSE06": 0.0}, "about_the_edges": "Against the vacuum beside each face. The film's own edges are its last filled and first empty levels, wherever in the film they lie. The crystal's edges are those of the bulk, placed by the mean potential at the middle layers' cations, so they leave out surface states and confinement.", "the_film's_own_edges": {"r²SCAN+rVV10": {"top": {"ionisation_energy": 7.25, "electron_affinity": 5.93}, "bottom": {"ionisation_energy": 7.25, "electron_affinity": 5.93}, "gap": 1.32}, "one-shot HSE06": {"top": {"ionisation_energy": 8.15, "electron_affinity": 5.61}, "bottom": {"ionisation_energy": 8.15, "electron_affinity": 5.61}, "gap": 2.54}, "HSE06": {"top": {"ionisation_energy": 8.1, "electron_affinity": 5.53}, "bottom": {"ionisation_energy": 8.09, "electron_affinity": 5.53}, "gap": 2.56}}, "the_crystal's_edges": {"r²SCAN+rVV10": {"top": {"ionisation_energy": 7.24, "electron_affinity": 4.78}, "bottom": {"ionisation_energy": 7.24, "electron_affinity": 4.78}, "gap": 2.46}, "one-shot HSE06": {"top": {"ionisation_energy": 8.14, "electron_affinity": 4.46}, "bottom": {"ionisation_energy": 8.14, "electron_affinity": 4.46}, "gap": 3.68}, "HSE06": {"top": {"ionisation_energy": 8.08, "electron_affinity": 4.35}, "bottom": {"ionisation_energy": 8.08, "electron_affinity": 4.35}, "gap": 3.73}}}, "r²SCAN+rVV10_structure": {"about": "Coordinations are Hoppe's effective ones, with their weighted bond lengths. An anion's charge is Bader's, with its hydrogens'. A face's anions are those down to 1.2 Å under its outer layer of cations.", "space_group_within_0.05_A": "Cmmm", "its_cut_leaves_two_like_faces": true, "the_crystal": {"coordination": 6.0, "bond_A": 1.887, "bader_charge_e": 2.59, "anions": ["4 O on 3 cations at 1.89 Å, -1.30 e"]}, "layers_of_cations_from_the_top": {"coordination": [4.0, 5.8, 6.0, 6.0, 6.0, 5.8, 4.0], "bond_A": [1.793, 1.933, 1.885, 1.9, 1.885, 1.933, 1.793], "bader_charge_e": [2.38, 2.53, 2.58, 2.58, 2.58, 2.53, 2.38]}, "spacings_between_them_A": [1.091, 1.637, 1.391, 1.391, 1.637, 1.091], "their_changes_from_the_crystal's_percent": [-24.1, 13.9, -3.2, -3.2, 13.9, -24.1], "each_face's_anions_and_any_foreign_ones_inside": {"top": ["2 O on 2 cations at 1.88 Å, -1.17 e"], "bottom": ["2 O on 2 cations at 1.88 Å, -1.17 e"]}, "cell_A": [[4.404, 0.0, 0.0], [0.0, 4.404, 0.0], [0.0, 0.0, 22.9]], "fractional_positions": {"O": "0.2835 0.2773 0.6950; 0.7213 0.7152 0.6950; 0.2042 0.7943 0.6236; 0.8001 0.1985 0.6236; 0.3072 0.3013 0.5639; 0.6972 0.6913 0.5639; 0.1978 0.8006 0.5000; 0.8064 0.1921 0.5000; 0.6971 0.6913 0.4361; 0.3072 0.3013 0.4361; 0.2042 0.7942 0.3764; 0.8001 0.1984 0.3764; 0.2834 0.2772 0.3050; 0.7211 0.7150 0.3050", "Ge": "0.0022 0.9965 0.6799; 0.5021 0.4965 0.6322; 0.0020 0.9965 0.5607; 0.5020 0.4964 0.5000; 0.0020 0.9964 0.4393; 0.5020 0.4964 0.3678; 0.0020 0.9963 0.3201"}}, "run_times": ["a crystal's r²SCAN+rVV10 relaxation in VASP, with steps from PET-MAD (6 atoms): 347 s on 16 vCPUs (AMD EPYC).", "a search of the faces with the learned potential PET-MAD, 2 runs (21 atoms): 83 to 111 s each on 16 vCPUs (AMD EPYC).", "a film's r²SCAN+rVV10 relaxation in VASP, with steps from PET-MAD (21 atoms): 316 s on 16 vCPUs (Intel Xeon).", "a film's single points in VASP, in r²SCAN+rVV10, r²SCAN, PBEsol and the LDA, with Bader's charges by critic2 (21 atoms): 544 s on 16 vCPUs (AMD EPYC).", "a film's one-shot HSE06 single point in VASP, after one in r²SCAN+rVV10 (21 atoms): 551 s on 16 vCPUs (AMD EPYC).", "a film's HSE06 single point in VASP, after one in r²SCAN+rVV10 (21 atoms): 1,746 s on 32 vCPUs (Intel Xeon).", "a crystal's single points in VASP, in r²SCAN+rVV10, r²SCAN, PBEsol and the LDA, with Bader's charges by critic2 (6 atoms): 159 s on 8 vCPUs (AMD EPYC).", "a crystal's one-shot HSE06 single point in VASP, after one in r²SCAN+rVV10 (6 atoms): 295 s on 8 vCPUs (AMD EPYC).", "a crystal's HSE06 single point in VASP, after one in r²SCAN+rVV10, 2 runs (6 atoms): 2,051 to 4,934 s each on 32 vCPUs (AMD EPYC).", "a crystal's single points in VASP, in r²SCAN+rVV10, r²SCAN, PBEsol and the LDA, with Bader's charges by critic2 (6 atoms): 267 s on 16 vCPUs (AMD EPYC).", "a crystal's one-shot HSE06 single point in VASP, after one in r²SCAN+rVV10 (6 atoms): 287 s on 16 vCPUs (Intel Xeon)."]}